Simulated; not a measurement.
{"formula": "Cr4GeTe8", "space_group": "F-43m", "property": "surface energy and work function", "of": {"face": "(1 1 1)", "terminations": ["Ge, with 4 Te at 0.90 Å beneath it as cut", "Cr, with 3 Te at 1.52 Å beneath it as cut"]}, "method": {"name": "r²SCAN+rVV10 on a slab", "program": "dft", "known_error": "In our r²SCAN tests on four faces of Fe and Ni, work functions were 0.25 to 1.0 eV too low, and Fe's mean surface energy matched measurement; other magnets' are untested."}, "notes": ["The slab was started in the crystal's magnetic order, and no other was tried at the face.", "The surface stress is rough: in our test on one face of a metal, it went from 0.8 to 1.9 N/m with the mesh and the thickness.", "The moments are sizes, for each element's outermost atoms, however deep those lie. Each is within a sphere whose radius is about 0.4 of its atom's shortest bond, so a change in that bond at the face changes the value by that alone.", "The cut breaks 5.4 Cr–Te (2.79 Å) and 1.8 Ge–Te (2.68 Å) bonds per nm², for the two new faces together.", "The slab's two sides differ, so its energy and stress are their means, and any pair of numbers is in the order of the terminations.", "The slab is bare and stoichiometric. A learned potential (PET-OMat) chose its cut and starting positions, from which r²SCAN+rVV10 relaxed it, with its middle held. A reconstruction may have been missed, and no other thickness was tried.", "The values leave out spin–orbit coupling.", "The remaining notes are on the crystal's structure and ground state.", "r²SCAN+rVV10 can give a metal moments that are too large, or that the real one lacks, and can choose the wrong order."], "caution": "Some of these results are doubtful; see the notes after them.", "values": {"mean_surface_energy_J_per_m2": 0.46, "work_function_eV": [5.41, 4.58], "mean_tensile_surface_stress_averaged_over_directions_N_per_m": 0.4, "outer_atoms_move_out_from_slab_middle_A": [{"Ge": -1.96}, {"Cr": -0.43}], "moment_within_spheres_of_topmost_atoms_μB": [{"Cr": 3.11}, {"Cr": 3.44}], "their_moment_within_spheres_in_the_crystal_μB": [{"Cr": 3.1}, {"Cr": 3.1}]}, "structure": {"cell": {"a": 11.289}, "sites": [["Cr", "16e", 0.3823, 0.3823, 0.3823], ["Ge", "4a", 0, 0, 0], ["Te", "16e", 0.1371, 0.1371, 0.1371], ["Te", "16e", 0.6199, 0.6199, 0.6199]], "relaxed_in": "r²SCAN+rVV10", "starting_structure": "a calculated one, made by putting other elements into a structure from the Materials Project or the Crystallography Open Database and relaxing it with the learned potential PET-OMat", "slab": {"atoms": 26, "thickness_A": 13.0, "surface_cell": {"a": 7.98, "b": 7.98, "gamma": 120.0}}}, "ground_state": {"method": "r²SCAN+rVV10", "program": "dft", "energy_above_hull_meV_per_atom": 39, "magnetic_order": "ferromagnetic"}, "notes_on_the_results": {"notes": ["Relaxing moves Ge atoms by up to 2.0 Å, so the values are of a face that has rearranged, and may no longer end as it was cut.", "Another cut of this face gives 0.59 J/m², as the mean of its two sides.", "The remaining notes are on the crystal's structure and ground state.", "The crystal's relaxation began in space group Imm2 with 13 atoms in the primitive cell, and ended within 0.03 Å of the higher symmetry of space group F-43m.", "Spin–orbit coupling takes the ground state's density of states at the Fermi level from 0.27 to 0.20 per eV per atom."]}, "run_times": {"this_property": ["The learned potential PET-OMat, first guess at the structure, which DFT may not use (13 atoms): 7 s on 4 vCPUs (AMD EPYC).", "The learned potential PET-OMat, screening and relaxations of candidate slabs, 3 runs (at most 96 atoms): from 75 s (1 face) to 1.8 min (7 faces) on 16 vCPUs (AMD EPYC), summing to 4.4 min.", "r²SCAN+rVV10 relaxation in a fixed cell, 5 runs (spin-polarised, cell with vacuum): from 69 s (26 atoms, 25 k-points, 5 steps) to 38 min (52 atoms, 15 k-points, 21 steps) on 16 vCPUs, summing to 51 min.", "r²SCAN+rVV10 single point, 9 runs (spin-polarised): from 64 s (13 atoms, 490 k-points) to 13 min (26 atoms, 280 k-points) on 16 vCPUs, summing to 38 min.", "Together these used 25 vCPU-hours.", "These runs were for 5 cuts of its faces together."]}}